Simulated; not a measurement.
{"formula": "ZnTe", "space_group": "F-43m", "property": "Seebeck coefficient against doping and temperature", "of": {"carriers": "holes"}, "method": {"name": "Boltzmann equation at a constant relaxation time, on r²SCAN's bands with spin–orbit coupling and without rVV10", "program": "The DFT code and BoltzTraP2 26.3.1", "known_error": "In our only tests with gaps over 1 eV in r²SCAN, on three oxides and TiCoSb, whose gaps reach 2.2 eV, it fell short of all 14 measured coefficients, typically by a third."}, "notes": ["BoltzTraP2 interpolated the bands from 106 k-points that symmetry leaves distinct, and misses further points near the edges by about 1 meV.", "Each mass is that of one parabolic band with as many holes and the same conductivity or Seebeck coefficient.", "While one sign of carrier conducts, the coefficient depends on how the relaxation time changes with energy, and not on its length. The second set of values has scattering in proportion to the density of states, which in doped crystals missed measurements by more, nearly always falling short, and sometimes had the wrong sign.", "Doping only moves the Fermi level in the static crystal's bands, which is crude at 10²¹ per cm³. Phonon drag and polarons are left out, and whether the crystal can be so doped or so heated isn't calculated.", "The remaining notes are on the crystal's structure and ground state.", "The gap in r²SCAN+rVV10 is typically 20 to 30% too narrow, by our tests.", "With spin–orbit coupling a gap in r²SCAN+rVV10 is usually too narrow, so it needn't be nearer the real one than the gap without."], "caution": "Some of these results are doubtful; see the notes after them.", "values": {"net_doping_per_cm3": [1e+18, 1e+19, 1e+20, 1e+21], "seebeck_coefficient_microvolt_per_K": {"300 K": [452, 258, 98, 30], "600 K": [547, 351, 169, 59], "900 K": [607, 410, 222, 87]}, "seebeck_coefficient_with_scattering_by_density_of_states_microvolt_per_K": {"300 K": [398, 208, 61, 10], "600 K": [489, 294, 117, 22], "900 K": [543, 346, 160, 35]}, "conductivity_over_relaxation_time_1e18_per_ohm_m_s": {"300 K": [0.06, 0.6, 5.6, 44], "600 K": [0.056, 0.56, 5.4, 43], "900 K": [0.053, 0.52, 5.1, 42]}, "undoped_seebeck_coefficient_microvolt_per_K": {"900 K": -515}, "undoped_seebeck_coefficient_with_scattering_by_density_of_states_microvolt_per_K": {"900 K": -874}, "undoped_conductivity_over_relaxation_time_1e18_per_ohm_m_s": {"900 K": 0.0002}, "undoped_carriers_of_each_sign_per_cm3": {"900 K": 870000000000000.0}, "fermi_level_below_the_valence_band_top_eV": {"300 K": [-0.07, -0.01, 0.1, 0.4], "600 K": [-0.2, -0.08, 0.07, 0.39], "900 K": [-0.35, -0.17, 0.03, 0.37]}, "conductivity_mass_in_electron_masses": {"300 K": [0.47, 0.47, 0.5, 0.65], "600 K": [0.5, 0.5, 0.52, 0.65], "900 K": [0.54, 0.54, 0.55, 0.66]}, "seebeck_mass_in_electron_masses": {"300 K": [0.72, 0.73, 0.76, 0.99], "600 K": [0.76, 0.76, 0.79, 1.0], "900 K": [0.81, 0.81, 0.83, 1.0]}, "highest_power_factor_over_relaxation_time_1e10_W_per_m_K2_s": {"300 K": 5.6, "600 K": 16, "900 K": 32}, "doping_at_that_power_factor_per_cm3": {"300 K": 6e+19, "600 K": 2e+20, "900 K": 1e+21}, "seebeck_coefficient_at_that_power_factor_microvolt_per_K": {"300 K": 129, "600 K": 125, "900 K": 87}, "with_a_coefficient_of_at_least_100_microvolt_per_K": {"highest_power_factor_over_relaxation_time_1e10_W_per_m_K2_s": {"900 K": 32}, "doping_at_that_power_factor_per_cm3": {"900 K": 7e+20}, "seebeck_coefficient_at_that_power_factor_microvolt_per_K": {"900 K": 101}}, "gap_of_these_bands_eV": 1.6}, "structure": {"cell": {"a": 6.082}, "sites": [["Zn", "4a", 0, 0, 0], ["Te", "4c", 0.25, 0.25, 0.25]], "relaxed_in": "r²SCAN+rVV10", "starting_structure": "a measured one from the Crystallography Open Database"}, "ground_state": {"method": "r²SCAN+rVV10", "program": "dft", "energy_above_hull_meV_per_atom": 0, "magnetic_order": "none"}, "notes_on_the_results": {"notes": ["The bands have a gap of 1.60 eV, against a gap of 1.87 eV without spin–orbit coupling.", "Within 0.3 eV of their top, the valence bands have maxima at Γ (one valley, shared by 2 bands).", "The undoped values hang on the gap, and the coefficient above all on the assumption that electrons and holes have the same relaxation time. At 900 K they hold only for a perfect crystal, since a real one's defects can outnumber so few carriers. At 900 K the coefficient can be tens of μV/K off, since the sums count no state over 18 kT from the Fermi level. At 300 and 600 K the gap is too wide for the sums to give them.", "The highest power factor is sought among the dopings of 10¹⁷ to 10²¹ per cm³ that give the coefficient the carriers' own sign, and leave the Fermi level within 0.5 eV of the gap. At 900 K it is still rising at one of those limits. At 900 K its coefficient is under 100 μV/K in size, so the carriers' own conduction of heat would leave a poor thermoelectric."]}, "run_times": {"this_property": ["r²SCAN single point, 2 runs (2 atoms): 2 s (6×6×6 k-mesh) and 2 s (9×9×9 k-mesh) on 4 vCPUs (Intel Xeon).", "r²SCAN single point with band energies, 2 runs (2 atoms, 6×6×6 k-mesh): 2 s (bands at 45 k-points) and 2 s (bands at 9 k-points) on 4 vCPUs (Intel Xeon).", "r²SCAN+SOC single point with band energies, 4 runs (2 atoms, 6×6×6 k-mesh): from 5 s (bands at 10 k-points) to 11 s (bands at 67 k-points) on 4 vCPUs, summing to 34 s.", "BoltzTraP2, band interpolation and Boltzmann transport (2 atoms, 10 bands, 106 irreducible k-points): 18 s on 4 vCPUs (AMD EPYC).", "BoltzTraP2, band interpolation and search for valleys (2 atoms, 10 bands, 106 irreducible k-points): 18 s on 4 vCPUs (AMD EPYC).", "Together these used 5.2 vCPU-minutes."]}}